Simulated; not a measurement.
{"formula": "CaMgSi", "space_group": "Pnma", "property": "relaxed structure and ground state", "method": {"name": "PBEsol", "program": "dft", "in_general": "The crystal is relaxed with density functional theory in a plane-wave PAW code, using PBEsol, a GGA functional, with spin. DFT starts from a learned potential's guess (PET-MAD or PET-OMat) where that lies near the starting structure, and from the starting structure too where the guess goes far. A few collinear magnetic orders are tried wherever a moment survives, and the relaxation keeps the starting symmetry unless such an order lowers it. All this is at 0 K, for perfectly ordered crystals, without zero-point energy, spin–orbit coupling, a Hubbard U or long-range dispersion forces."}, "values": {"volume_Å3_per_atom": 22.3, "density_g_per_cm3": 2.3, "formation_energy_eV_per_atom": -0.467, "band_gap_eV": 0.0, "magnetic_order": "none"}, "structure": {"cell": {"a": 7.392, "b": 4.393, "c": 8.24}, "sites": [["Ca", "4c", 0.0191, 0.25, 0.181], ["Mg", "4c", 0.1448, 0.25, 0.5635], ["Si", "4c", 0.2692, 0.25, 0.8843]], "relaxed_in": "PBEsol", "starting_structure": "a measured one from the Crystallography Open Database", "before_relaxation": {"space_group": "Pnma", "cell": {"a": 7.475, "b": 4.427, "c": 8.315}, "sites": [["Ca", "4c", 0.0194, 0.25, 0.1808], ["Mg", "4c", 0.1442, 0.25, 0.5638], ["Si", "4c", 0.2707, 0.25, 0.8856]]}}, "measured": ["Measured at an unlisted temperature: a = 7.475 Å, b = 4.427 Å and c = 8.315 Å (Whalen et al., Chemistry of Materials, 2010; COD 4000954). The relaxed volume is 2.8% smaller. In the measured cell, the relaxed fractional coordinates put every atom within 0.02 Å of its measured place."], "notes_on_the_results": {"notes": ["Relaxed CaMgSi: space group Pnma, 12 atoms in the primitive cell, 22.30 Å³ per atom, 2.30 g/cm³", "Neighbours: Ca has 5 Si (1 at 3.07, 2 at 3.11 and 2 at 3.18 Å), 6 Mg at 3.28 to 3.45 Å and 2 Ca at 3.71 Å. Mg has 4 Si (2 at 2.72, 1 at 2.80 and 1 at 2.81 Å), 2 Mg at 3.24 Å and 6 Ca at 3.28 to 3.45 Å. Si has 4 Mg (2 at 2.72, 1 at 2.80 and 1 at 2.81 Å) and 5 Ca (1 at 3.07, 2 at 3.11 and 2 at 3.18 Å).", "Formation energy: −0.467 eV per atom, from fcc Ca (space group Fm-3m), hcp Mg (space group P6_3/mmc) and Si (space group Fd-3m).", "Magnetism: no moments survive from a start with parallel spins.", "Band gap (PBEsol): none, as the valence and conduction bands overlap, by at least 0.11 eV. The density of states at the Fermi level, averaged over about 0.1 eV, is 0.06 per eV per atom."]}, "run_times": {"this_calculation": ["PBEsol single point, 4 runs (12 atoms): from 5 s (128 k-points, light settings) to 30 s (320 k-points) on 4 vCPUs, summing to 49 s.", "PBEsol relaxation (12 atoms, 144 k-points, 6 steps): 11 s on 16 vCPUs (AMD EPYC).", "PBEsol single point with band energies, 2 runs (12 atoms, 168 k-points): 10 s (bands at 492 k-points) and 11 s (bands at 170 k-points) on 16 vCPUs.", "PBEsol single point with band energies, 2 runs (12 atoms, 168 k-points): 21 s (bands at 17 k-points) and 25 s (bands at 29 k-points) on 4 vCPUs (Intel Xeon).", "Together these used 15 vCPU-minutes."]}}